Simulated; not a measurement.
{"formula": "LiLaOSe", "space_group": "P4/nmm", "property": "refractive index and optical absorption", "method": {"name": "r²SCAN by independent particles, moved to HSE06's gap, without excitons, local fields, phonons or spin–orbit coupling", "program": "dft", "known_error": "In our tests on 54 crystals with direct gaps over 1.2 eV, it missed the refractive index measured below the gap by 3% on average, while Abbe numbers were about a quarter too high, and absorption near the edge was often only half the measured."}, "notes": ["r²SCAN misplaces the f levels of La, so the transitions from or to them are unreliable.", "The onsets share the error of HSE06's gap. In our tests on 150 semiconductors to which it gave 1 to 4 eV, HSE06 missed the measured gap by 0.3 eV on average, and was up to about 1 eV too narrow in ionic ones.", "The remaining notes are on the crystal's structure and ground state.", "The gap in r²SCAN is typically 20 to 30% too narrow, by our tests."], "caution": "Some of these results are doubtful; see the notes after them.", "values": {"refractive_index_at_long_wavelengths": 2.24, "electronic_permittivity": 5.03, "refractive_index_at_589_nm": 2.34, "refractive_index_at_589_nm_by_polarisation": {"across c": 2.36, "along c": 2.29}, "birefringence_at_long_wavelengths": 0.062, "birefringence_at_589_nm": 0.07, "abbe_number": 19, "onset_of_direct_absorption_at_1_per_μm_eV": 4.05, "onset_above_band_gap_eV": 0.35, "onset_of_direct_absorption_at_10_per_μm_eV": 4.56, "direct_absorption_at_589_nm_per_μm": 0, "efficiency_of_an_ideal_solar_cell_0.5_μm_thick_by_direct_absorption_percent": 0.0}, "structure": {"origin_choice": 2, "cell": {"a": 4.092, "c": 9.087}, "sites": [["Li", "2a", 0.75, 0.25, 0], ["La", "2c", 0.25, 0.25, 0.3662], ["O", "2b", 0.75, 0.25, 0.5], ["Se", "2c", 0.25, 0.25, 0.8309]], "relaxed_in": "r²SCAN", "starting_structure": "a calculated one, made by putting other elements into a structure from the Materials Project or the Crystallography Open Database and relaxing it with the learned potential PET-OMat"}, "ground_state": {"method": "r²SCAN", "program": "dft", "energy_above_hull_meV_per_atom": 0, "magnetic_order": "none"}, "notes_on_the_results": {"notes": ["Every transition is moved up by 0.37 eV, which makes the least direct gap 3.70 eV, as in HSE06. That is also its band gap.", "The transition across r²SCAN's least direct gap, at Γ, is forbidden or nearly so: its Kane energy 2|p|²/m is under 0.01 eV. The first transition at that point whose mean Kane energy is 1 eV or more lies 0.69 eV higher.", "Direct absorption that is under 1 per μm, but can still matter in a thick piece, begins at the least direct gap of 3.70 eV.", "Some polarisation reaches 1 per μm at 4.04 eV, and at 4.24 eV all of them do, a spread of 0.21 eV. By axis, it is first reached at 4.04 eV across c and 4.24 eV along c.", "Up to 11 eV, the mean ε₂, smoothed by 0.1 eV, has peaks of 10 at 5.2 eV, 6.5 at 6.6 eV, 7.6 at 7.5 eV and 5.2 at 9.5 eV.", "Spin–orbit coupling, which is left out, narrows the least direct gap by 0.15 eV, and may move the onsets by as much."]}, "run_times": {"this_property": ["HSE06 single point with band energies (8 atoms, 36 k-points, bands at 3 k-points): 12 s on 16 vCPUs (Intel Xeon).", "r²SCAN single point with independent-particle optics (8 atoms, 100 k-points, 50-point k-mesh for the optics, 91 bands, k·p interpolation between the k-points): 30 s on 4 vCPUs (AMD EPYC).", "r²SCAN single point with independent-particle optics (8 atoms, 100 k-points, 1 k-point for the optics, 39 empty bands): 9 s on 4 vCPUs (AMD EPYC).", "Together these used 5.8 vCPU-minutes."]}}